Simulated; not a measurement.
{"formula": "LiPuIr", "space_group": "P4/nmm", "property": "Mössbauer parameters", "of": {"nucleus": "193Ir"}, "method": {"name": "r²SCAN", "program": "dft", "known_error": "These runs use the DFT code's usual PAW data, as the ground state did."}, "notes": ["The hyperfine field rests on the calculated magnetic order, leaves out its orbital and dipolar parts, which can be as large, and isn't given as a value. It has hardly been tested at this nucleus, and may be several times off.", "Spin–orbit coupling is left out, which can move the gradients at and beside Pu and Ir. In our tests it moved some heavy elements' by next to nothing, and Bi's in Bi₂Se₃ by over half.", "The gradients are those of the magnetic state, whose order, uneven filling of the orbitals or slight distortion can give a site a gradient or an asymmetry that the structure's symmetry forbids.", "A range runs over a site's atoms, which the magnetic state makes differ.", "The remaining notes are on the crystal's structure and ground state.", "A partly filled 5f shell has several states in r²SCAN, and a calculation can end in one that is up to 0.1 eV per atom above the lowest, with another gap and another ranking of the magnetic orders. In our tests, r²SCAN's volumes for metals with moments on plutonium ran from 6% too small to 10% too large.", "The ground state's moments on plutonium are the spins alone, without the orbital moments that spin–orbit coupling brings. The real moments on plutonium, and their order, may be quite different, and in many such metals they vanish.", "DFT can miss strong correlation in the 5f bands of plutonium, so the real states at the Fermi level may be quite different.", "r²SCAN can give a metal moments that are too large, or that the real one lacks, and can choose the wrong order."], "caution": "The crystal's structure or ground state is in some doubt; see the notes after the results.", "values": {"sites": {"Ir": {"isomer_shift_mm_per_s": {"from": 2.89, "to": 3.02}, "quadrupole_splitting_mm_per_s": {"from": -3.9, "to": -3.14}, "Vzz_1e21_V_per_m2": {"from": -25.2, "to": -20.2}, "asymmetry": {"from": 0.09, "to": 0.19}, "Vzz_axis": "along c (towards a neighbouring Pu)", "contact_hyperfine_field_T": null}}}, "structure": {"origin_choice": 2, "cell": {"a": 3.892, "c": 7.567}, "sites": [["Li", "2a", 0.75, 0.25, 0], ["Pu", "2c", 0.25, 0.25, 0.3367], ["Ir", "2c", 0.25, 0.25, 0.7287]], "relaxed_in": "r²SCAN", "starting_structure": "a calculated one from the Alexandria database"}, "ground_state": {"method": "r²SCAN", "program": "dft", "energy_above_hull_meV_per_atom": 0, "magnetic_order": "antiferromagnetic"}, "notes_on_the_results": {"notes": ["The parameters are for atoms at rest. Velocities are for the γ ray of 73 keV. The splitting has the sign of eQVzz, for the ground level's tabulated quadrupole moment Q of +751 mb (Stone, IAEA, INDC(NDS)-0833, 2021).", "At Ir the calculation gives a contact hyperfine field of size 61.5 to 78.4 T.", "By Löwdin's projections in the DFT code, Ir's d orbitals hold 8.07 electrons, and dxy + dx²−y² − (dxz + dyz)/2 − dz² is −0.09, with z along the axis of Vzz. These counts move charge from anions to cations, so they compare only between sites with like neighbours, and to about 0.03 electron. A positive imbalance makes Vzz more positive, but uneven p orbitals, which aren't counted, often outweigh it.", "The isomer shift is against Ir metal, from the density at the nucleus by a straight line that is fitted to the measured shifts of 7 sites. So few sites make the known error itself unsure, and five of them are complex ions, which we calculated in salts of our own choice.", "The remaining notes are on the crystal's structure and ground state.", "A distortion to a lower symmetry strains the crystal by up to 0.5% and shifts atoms by up to 0.08 Å, which is averaged out in the structure that is given."]}, "run_times": {"this_property": ["r²SCAN single point with electric field gradients (12 atoms, 768 k-points, spin-polarised): 2.8 min on 16 vCPUs (Intel Xeon).", "r²SCAN single point with electric field gradients on a coarser k-mesh as a check (12 atoms, 392 k-points, spin-polarised): 8.4 min on 4 vCPUs (Intel Xeon).", "r²SCAN single point (12 atoms, 392 k-points, spin-polarised): 96 s on 16 vCPUs (AMD EPYC).", "Together these used 1.7 vCPU-hours."]}}